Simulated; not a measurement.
{"formula": "Ta8VC4S8", "space_group": "R-3m", "property": "band gap", "method": {"name": "HSE06, without phonons or spin–orbit coupling", "program": "dft", "known_error": "In our tests HSE06 left no gap in two magnets that are measured to have one of about 1 eV or more."}, "notes": ["The calculation keeps the crystal's symmetry, so it could miss a gap that needs orbitals or charges to order, or atoms to pair.", "The remaining notes are on the crystal's structure and ground state.", "r²SCAN can give a metal moments that are too large, or that the real one lacks, and can choose the wrong order."], "values": {"band_gap_eV": 0.0}, "structure": {"cell": {"a": 6.623, "c": 25.902}, "sites": [["Ta", "6c", 0, 0, 0.1226], ["Ta", "18h", 0.1615, 0.8385, 0.2109], ["V", "3a", 0, 0, 0], ["C", "3b", 0, 0, 0.5], ["C", "9d", 0.5, 0, 0.5], ["S", "6c", 0, 0, 0.2742], ["S", "18h", 0.1658, 0.8342, 0.6069]], "relaxed_in": "r²SCAN", "starting_structure": "a calculated one from the Materials Project"}, "ground_state": {"method": "r²SCAN", "program": "dft", "energy_above_hull_meV_per_atom": 9, "band_gap_eV": 0.0, "band_gap_with_spin_orbit_eV": 0.0, "magnetic_order": "antiferromagnetic"}, "run_times": {"this_property": ["HSE06 single point with band energies, 2 runs (42 atoms, 16 k-points, bands at 11 k-points, spin-polarised): 2.6 to 2.7 min each on 32 vCPUs (AMD EPYC).", "PBEsol+U single point, 2 runs (42 atoms, 9 k-points, spin-polarised): 18 to 31 s each on 4 vCPUs (Intel Xeon).", "PBEsol+U search for the lowest filling of the orbitals (42 atoms, 9 k-points, spin-polarised, light settings): 3.9 min on 4 vCPUs (Intel Xeon).", "Together these used 3.2 vCPU-hours."]}}